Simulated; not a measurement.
{"formula": "Fr4NaBr5", "space_group": "I4", "property": "relaxed structure and formation energy", "method": {"name": "r²SCAN+rVV10", "program": "dft", "known_error": "On compounds with a large volume per atom in our tests, it missed measured formation enthalpies by 0.06 eV per atom and volumes by 1.7% on average."}, "notes": ["A learned potential took the relaxation's first steps, and DFT finished it. No distortion of lower symmetry was looked for, except any that an order of spins or orbitals brings, so the crystal may be unstable against one.", "The values with spin–orbit coupling rest on a further run, with no atom moved. All the others leave it out.", "The hull is built from a list of measured and predicted phases of these elements, in the same method. Most of those were relaxed by a learned potential and then loosely by DFT, which in a few left the potential's cell as it was.", "A label such as Br1 counts that element's sites, in the structure's order.", "The formation energy is relative to bcc Fr (a calculated form, as the solid has never been made), bcc Na and solid Br₂.", "Our list of phases has no other structure of this formula, so none was compared.", "Nearly all the compounds of Fr from which the hull is built are copies of like elements' compounds, so a missing competing phase is likelier than usual.", "Francium has no stable isotope, so this crystal is radioactive.", "The gap of a halide in r²SCAN+rVV10 is typically 25 to 35% too narrow, by our tests.", "With spin–orbit coupling a gap in r²SCAN+rVV10 is usually too narrow, so it needn't be nearer the real one than the gap without."], "structure": {"cell": {"a": 11.104, "c": 7.248}, "sites": [["Fr", "8c", 0.085, 0.3044, 0], ["Na", "2a", 0, 0, 0.4596], ["Br", "2a", 0, 0, 0.0581], ["Br", "8c", 0.0928, 0.2586, 0.502]], "relaxed_in": "r²SCAN+rVV10", "before_relaxation": {"source": "a guess, made by putting other elements into another crystal's structure, with its cell estimated from like compounds, by learned potentials and a fit to DFT's volumes", "space_group": "I4", "cell": {"a": 11.27, "c": 7.391}, "sites": [["Fr", "8c", 0.0898, 0.3006, 0], ["Na", "2a", 0, 0, 0.4622], ["Br", "2a", 0, 0, 0.0675], ["Br", "8c", 0.09, 0.2655, 0.5035]]}}, "values": {"formation_energy_eV_per_atom": -1.87, "energy_above_hull_meV_per_atom": 84, "band_gap_eV": 4.24, "gap_is_direct": true, "least_direct_gap_eV": 4.24, "density_g_per_cm3": 4.89, "volume_Å3_per_atom": 44.68, "magnetic_order": "none", "formation_energy_with_spin_orbit_eV_per_atom": -1.871, "band_gap_with_spin_orbit_eV": 4.03, "least_direct_gap_with_spin_orbit_eV": 4.07, "dimensions_of_bonding": 3, "is_polar": true, "nearest_neighbours_Å": {"Na–Br": 2.91, "Fr–Br": 3.53}, "neighbours": {"Fr": "6 Br at 3.53 to 3.80 Å [FrBr₆ octahedron, angles 73 to 101°]", "Na": "5 Br (1 at 2.91 and 4 at 3.07 Å) [NaBr₅ square pyramid]", "Br1": "1 Na at 2.91 Å and 4 Fr at 3.53 Å", "Br2": "1 Na at 3.07 Å and 5 Fr at 3.64 to 3.80 Å"}, "lowest_mixture_of_other_formulas": [{"formula": "FrBr", "space_group": "Pm-3m", "share_of_atoms": 0.8, "formation_energy_eV_per_atom": -1.992, "structure_is_by_analogy": true}, {"formula": "NaBr", "space_group": "Fm-3m", "share_of_atoms": 0.2, "formation_energy_eV_per_atom": -1.8, "structure_is_from": "the Materials Project"}], "energy_above_that_mixture_meV_per_atom": 84}, "notes_on_the_results": {"notes": ["The relaxed crystal is itself among the listed phases, one built by analogy with a form of Cs₄NaBr₅.", "No moments survive from a start with parallel spins.", "The band gap is direct, at Γ. The valence bands are as high at a point near k = (0.17, 0.52, 0.09), to within 0.01 eV. Here k is in the reciprocal axes of the conventional cell."]}, "run_times": {"relaxation_and_ground_state": ["The learned potential PET-MAD, first guess at the structure, which DFT may not use (10 atoms): 18 s on 4 vCPUs (AMD EPYC).", "r²SCAN+rVV10 single point, 2 runs (10 atoms, 3×3×3 k-mesh): 27 s and 69 s (spin-polarised) on 4 vCPUs (AMD EPYC).", "r²SCAN+rVV10 relaxation (10 atoms, 3×3×3 k-mesh, 7 steps): 2.6 min on 4 vCPUs (AMD EPYC).", "r²SCAN+rVV10 relaxation (10 atoms, 96 k-points, 2 steps): 31 s on 16 vCPUs (Intel Xeon).", "r²SCAN+rVV10 single point with band energies (10 atoms, 24 k-points, bands at 37 k-points): 16 s on 16 vCPUs (AMD EPYC).", "r²SCAN+rVV10 single point with band energies, 2 runs (10 atoms, 24 k-points): 35 s (bands at 13 k-points) and 37 s (bands at 15 k-points) on 4 vCPUs (AMD EPYC).", "r²SCAN+rVV10+SOC single point with band energies, 2 runs (10 atoms, 3×3×3 k-mesh): 32 s (bands at 11 k-points) and 6.9 min (with a search for the band edges over many further k-points) on 16 vCPUs.", "Together these used 2.6 vCPU-hours."]}}